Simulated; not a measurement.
{"formula": "FeTh2Se5", "space_group": "C2/c", "property": "band gap", "method": {"name": "HSE06, without phonons or spin–orbit coupling, but for the values that name the coupling", "program": "dft", "known_error": "In our tests on 44 magnetic insulators of 3d metals, HSE06 missed the measured gap, mostly an edge of absorption, by 0.7 eV on average, and was usually too wide."}, "notes": ["HSE06's band edges were sought on its k-mesh, at points where the ground state's bands lie at or near their edges, and where its own levels pointed to a narrower gap. So a place that symmetry doesn't fix is usually taken from those bands, and is only rough.", "HSE06 can open a false gap in a magnetic chalcogenide, pnictide or intermetallic compound of V, Cr, Fe, Co or Ni that is really a metal, or make a real gap far too wide: in one of our tests three times the measured one.", "That is with the moments along c, and is only an estimate, since a magnet's band edges may be other states in the two methods.", "Coordinates of k are in the reciprocal axes of the conventional cell.", "The remaining notes are on the crystal's structure and ground state.", "r²SCAN can choose the wrong magnetic order, or give one to a crystal that really has none."], "structure": {"cell": {"a": 15.696, "b": 6.742, "c": 7.523, "beta": 97.34}, "sites": [["Fe", "4c", 0.25, 0.25, 0], ["Th", "8f", 0.1067, 0.219, 0.5821], ["Se", "4e", 0, 0.0785, 0.25], ["Se", "8f", 0.0908, 0.3773, 0.9327], ["Se", "8f", 0.2206, 0.0771, 0.312]], "relaxed_in": "r²SCAN", "starting_structure": "a calculated one from the Materials Project"}, "values": {"band_gap_eV": 1.92, "gap_type": "indirect", "valence_top_at": "Γ", "conduction_bottom_at": "near k = (0.33, 0.33, 0.33)", "least_direct_gap_eV": 2.06, "least_direct_gap_at": "Γ", "band_gap_with_spin_orbit_eV": 1.88}, "ground_state": {"method": "r²SCAN", "program": "dft", "energy_above_hull_meV_per_atom": 28, "band_gap_eV": 0.9, "band_gap_with_spin_orbit_eV": 0.86, "magnetic_order": "antiferromagnetic"}, "notes_on_the_results": {"notes": ["The gap with spin–orbit coupling is HSE06's, less the 0.04 eV that the coupling takes from the gap in r²SCAN on this structure."]}, "run_times": {"this_property": ["HSE06 single point with band energies (16 atoms, 18 k-points, bands at 8 k-points, spin-polarised): 2.2 min on 16 vCPUs (AMD EPYC)."]}}